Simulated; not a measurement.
{"formula": "Sr2PdPtAl4", "space_group": "Amm2", "property": "optical response and colour of a metal", "method": {"name": "r²SCAN", "program": "dft", "known_error": "In our tests on 21 metals, its reflectance near 633 nm missed the measured one by 4 percentage points in the median, but by 19 to 28 in copper, TiN and AuAl₂, and in an earlier test by 38 in VN."}, "notes": ["The spectrum is that of independent particles, without local fields or spin–orbit coupling. The free electrons' damping isn't calculated, but taken as 0.1 eV. The transitions between bands are smeared by 0.1 eV, and their lifetimes, which would smooth peaks and dips, are left out.", "A reflectance is a flat surface's at normal incidence, and the colour is that of its mirror reflection in daylight. They and ε are means over polarisations. The film is free-standing and has that mean ε, and the sunlight is AM1.5G. The sphere is far smaller than the wavelength, and a value for a range is a mean over photon energy.", "The lowest plasmon is taken as the first energy at which ε₁ rises through zero with an ε₂ under 2, or under 5 if that zero is sharp. The strongest peak of energy loss can lie far higher. Over 8 eV ε₁ often grazes zero, so the plasmon can be many eV wide, and another zero could have counted. Its energy hasn't been tested against measurement."], "values": {"unscreened_plasma_energy_of_free_electrons_eV": 4.24, "least_unscreened_plasma_energy_over_polarisations_eV": 3.45, "polarisation_of_plasmon_and_onset": "along b", "lowest_plasmon_eV": 12.69, "interband_onset_eV": null, "reflectance_percent": {"450 nm": 40, "550 nm": 46, "633 nm": 58, "650 nm": 59}, "permittivity_at_633_nm": {"ε1": -5.5, "ε2": 9.8}, "interband_ε2": {"0.5 eV": 54, "0.75 eV": 49, "1 eV": 25, "1.25 eV": 19, "1.5 eV": 15, "2 eV": 9.2, "3 eV": 8.4, "5 eV": 4.6}, "plasmonic_quality_−ε1/ε2_at_633_nm": 0.56, "colour_CIELAB": {"L*": 75, "a*": 7, "b*": 9, "C*": 11}, "sunlight_absorbed_by_an_opaque_piece_percent": 41, "daylight_through_a_10_nm_film_percent": 45, "width_of_hyperbolic_range_eV": 0.0, "absorption_of_a_small_sphere_in_water_um2_per_um3": {"400 to 700 nm": 28, "700 to 1350 nm": 6.7}, "mean_interband_ε2_from_800_to_2500_nm": 32}, "structure": {"cell": {"a": 7.394, "b": 4.236, "c": 11.457}, "sites": [["Sr", "2a", 0, 0, 0], ["Sr", "2b", 0.5, 0, 0.0939], ["Pd", "2a", 0, 0, 0.2689], ["Pt", "2b", 0.5, 0, 0.8238], ["Al", "4c", 0.1897, 0, 0.7278], ["Al", "4c", 0.3127, 0, 0.3648]], "relaxed_in": "r²SCAN", "starting_structure": "a calculated one from the Open Quantum Materials Database"}, "ground_state": {"method": "r²SCAN", "program": "dft", "energy_above_hull_meV_per_atom": 3, "magnetic_order": "none"}, "notes_on_the_results": {"notes": ["The free electrons' plasma energy is 4.24 eV (4.5 along a, 4.7 along b and 3.4 along c). The plasmon is given for light polarised along b, where the crystal conducts best. That polarisation's ε₁ first rises through zero at 2.52 eV, but with an ε₂ of 7.5 that is too damped to count as a plasmon. The lowest zero that is sharp, or has little loss, is the plasmon at 12.69 eV.", "For light polarised along b, the ε₂ of the transitions between bands is already over 1 at 0.3 eV, the lowest energy that is looked at, so no onset is given. A clear window, in which it stays under 1 just above the plasmon, is looked for only where the plasmon lies under 5 eV.", "At 633 nm, by axis, ε is −5.4 + 9.6i along a, −7.7 + 7.4i along b and −3.3 + 12i along c. Depending on the polarisation, it reflects 56% along a, 65% along b and 52% along c, a contrast of 13 points.", "The absorption of a small sphere of it in water has no strong, clear peak between 0.5 and 5 eV, but rises to 99 μm² per μm³ by 5 eV. The sphere's plasmon needs ε₁ near −3.5 and a small ε₂.", "From 4.25 eV to 6.93 eV, ε₁ is negative for one polarisation and positive for another, and that is the widest of several such stretches. But to count as hyperbolic it has to be larger in size than ε₂ in both, and no such range is 0.05 eV wide. Within that stretch it comes nearest at 5.84 eV, where ε is −1.2 + 3.3i along a, −1.5 + 4.4i along b and 1.4 + 4.1i along c."]}, "run_times": {"this_property": ["r²SCAN single point with independent-particle optics (8 atoms, 320 k-points, 71 empty bands, k·p interpolation between the k-points): 28 min on 4 vCPUs (AMD EPYC)."]}}